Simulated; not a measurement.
{"formula": "PbTe", "space_group": "Cm", "property": "effective masses", "method": {"name": "r²SCAN+rVV10 without spin–orbit coupling or phonons, as the bare bands' conductivity masses, averaged over each edge's carriers at 300 K", "program": "The DFT code and BoltzTraP2 26.3.1"}, "notes": ["A carrier's mass is the harmonic mean over directions.", "The distance to the next band is the least at one k-point, among the states within 0.1 eV of the edge.", "Spin–orbit coupling on its heavy atoms can change the masses markedly.", "Coordinates of k are in the reciprocal axes of the conventional cell.", "The remaining notes are on the crystal's structure and ground state.", "The ground state's two gaps alone don't show whether spin–orbit coupling has inverted the bands.", "Without spin–orbit coupling, the gap in r²SCAN+rVV10 of a compound of Pb, Bi or Po can be far wider than the real one, as it is in PbTe and Bi₂Te₃.", "With spin–orbit coupling a gap in r²SCAN+rVV10 is usually too narrow, unless the bands are inverted, so it needn't be nearer the real one than the gap without."], "caution": "Some of these results are doubtful; see the notes after them.", "values": {"electron_mass_mₑ": 0.29, "electron_masses_by_direction_mₑ": {"at 6° from the normal to the ab plane": 0.2, "along b": 0.38, "at 6° from a": 0.39}, "electron_density_of_states_mass_mₑ": 0.48, "effective_density_of_conduction_states_at_300_K_per_cm3": 8.4e+18, "conduction_bottom_at": "near k = (0, 0.41, 0.49)", "distance_to_the_next_conduction_band_eV": 1.2, "hole_mass_mₑ": 0.52, "hole_masses_by_direction_mₑ": {"at 8° from the normal to the ab plane": 0.26, "along b": 0.65, "at 8° from a": 2.9}, "hole_density_of_states_mass_mₑ": 1.8, "effective_density_of_valence_states_at_300_K_per_cm3": 6.1e+19, "valence_top_at": "near k = (0.36, 0, −0.38)", "distance_to_the_next_valence_band_eV": 0.2}, "measured": ["Measured on PbTe (Fm-3m): electron mass 0.22 m_e (mean value).", "Measured on PbTe (halite, Fm-3m): electron mass 0.21 m_e (density-of-states).", "Measured on PbTe (cubic, Fm-3m): electron mass 0.22 m_e (298 K).", "Measured on PbTe (halite, Fm-3m): hole mass 0.14 m_e (density-of-states).", "Measured on PbTe (halite, Fm-3m): hole mass 0.2 m_e (300 K).", "Measured on PbTe (Fm-3m): hole mass 0.2 m_e (overall value)."], "structure": {"cell": {"a": 12.404, "b": 4.483, "c": 8.484, "beta": 116.44}, "sites": [["Pb", "2a", 0, 0, 0], ["Pb", "2a", 0.147, 0, 0.6506], ["Pb", "2a", 0.329, 0, 0.2891], ["Te", "2a", 0.4088, 0, 0.7229], ["Te", "2a", 0.5953, 0, 0.3709], ["Te", "2a", 0.7612, 0, 0.0103]], "relaxed_in": "r²SCAN+rVV10", "starting_structure": "a calculated one from the Alexandria database"}, "ground_state": {"method": "r²SCAN+rVV10", "program": "dft", "energy_above_hull_meV_per_atom": 85, "magnetic_order": "none"}, "notes_on_the_results": {"notes": ["The remaining notes are on the crystal's structure and ground state.", "The crystal lies 85 meV per atom above another structure of this formula, a measured one (COD 9011358) in space group Fm-3m."], "on_the_method": {"known_error": "Spin–orbit coupling takes much of this crystal's gap, so these masses can be far off, which our tests don't cover."}}, "run_times": {"this_property": ["r²SCAN+rVV10 single point with band energies, 3 runs (6 atoms, 108 k-points): from 11 s (bands at 2 k-points) to 36 s (bands at 44 k-points) on 4 vCPUs (Intel Xeon), summing to 70 s.", "r²SCAN+rVV10 single point with band energies, 4 runs (6 atoms, 108 k-points): from 11 s (bands at 288 k-points) to 20 s (bands at 320 k-points) on 16 vCPUs (Intel Xeon), summing to 70 s.", "BoltzTraP2, band interpolation and Boltzmann transport (6 atoms, 4 bands, 621 irreducible k-points): 24 s on 4 vCPUs (Intel Xeon).", "Together these used 25 vCPU-minutes."]}}